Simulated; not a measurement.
{"formula": "TiRh", "space_group": "Pm-3m", "property": "surface energy and work function", "of": {"face": "(1 1 1)", "termination": "half a plane of Ti, with Rh at 0.89 Å beneath it as cut"}, "method": {"name": "r²SCAN on a slab", "program": "dft", "known_error": "In our r²SCAN tests, work functions were 0.2 eV too low on average and up to 0.7 (37 faces of 16 crystals), and five elements' mean surface energies within 21% of measurement; compounds' are untested."}, "notes": ["The surface stress is rough: in our test on one face of a metal, it went from 0.8 to 1.9 N/m with the mesh and the thickness.", "The cut leaves half of one plane on each side, and a face that ends in a whole plane can have very different values.", "The cut breaks 36.3 Ti–Rh (2.68 Å), 18.1 Rh–Rh (3.09 Å) and 18.1 Ti–Ti (3.09 Å) bonds per nm², for the two new faces together.", "The slab is bare and stoichiometric. A learned potential (PET-OMat) chose its cut and starting positions, from which r²SCAN relaxed it, with its middle held. A reconstruction may have been missed, and no other thickness was tried.", "The remaining notes are on the crystal's structure and ground state.", "A real form can lie above another if it is made at high pressure or temperature. DFT can also misrank two forms, as r²SCAN puts rutile above anatase, and hcp Co above bcc."], "values": {"surface_energy_J_per_m2": 1.91, "work_function_eV": 3.61, "tensile_surface_stress_averaged_over_directions_N_per_m": 1.9, "outer_atoms_move_out_from_slab_middle_A": {"Ti": -0.2}}, "structure": {"cell": {"a": 3.09}, "sites": [["Ti", "1a", 0, 0, 0], ["Rh", "1b", 0.5, 0.5, 0.5]], "relaxed_in": "r²SCAN", "starting_structure": "a calculated one from the Materials Project", "slab": {"atoms": 36, "thickness_A": 16.1, "surface_cell": {"a": 4.37, "b": 7.57, "gamma": 90.0}}}, "ground_state": {"method": "r²SCAN", "program": "dft", "energy_above_hull_meV_per_atom": 46, "magnetic_order": "none"}, "notes_on_the_results": {"notes": ["Another cut of this face gives 1.98 J/m², as the mean of its two sides.", "Another cut of this face gives 1.97 J/m².", "The remaining notes are on the crystal's structure and ground state.", "The crystal lies 46 meV per atom above another structure of this formula, one built by analogy with a form of ZrRh, in space group Cmcm."]}, "run_times": {"this_property": ["The learned potential PET-OMat, first guess at the structure, which DFT may not use (2 atoms): 6 s on 4 vCPUs (AMD EPYC).", "The learned potential PET-OMat, screening and relaxations of candidate slabs, 3 runs (at most 112 atoms): from 15 s (1 face) to 49 s (7 faces) on 16 vCPUs (AMD EPYC), summing to 80 s.", "r²SCAN relaxation in a fixed cell, 7 runs (cell with vacuum): from 11 s (10 atoms, 144 k-points, 6 steps) to 32 s (36 atoms, 45 k-points, 5 steps) on 16 vCPUs, summing to 2.5 min.", "r²SCAN single point, 6 runs (cell with vacuum): from 18 s (20 atoms, 169 k-points) to 3.3 min (36 atoms, 104 k-points) on 16 vCPUs, summing to 5.5 min.", "r²SCAN single point, 7 runs: from 9 s (2 atoms, 6,804 k-points) to 45 s (4 atoms, 3,848 k-points) on 4 vCPUs, summing to 2.4 min.", "Together these used 2.7 vCPU-hours.", "These runs were for 7 cuts of its faces together."]}}